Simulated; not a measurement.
{"formula": "NbFe4Ni", "space_group": "F-43m", "property": "Bader charges", "method": {"name": "r²SCAN, with Bader's analysis of the density", "program": "our DFT code", "known_error": "In our tests on over 100 crystals, our DFT code's and VASP's mean charges of an element differed by 0.01 e in the median, and by about 0.3 e at most, in perchlorates, where our DFT code's match a calculation with all the electrons."}, "notes": ["A Bader charge is not an oxidation state: in a salt it's usually smaller, and in an alloy it also counts how the atoms share the space.", "Our own script averages the atoms' charges, and gives any maximum of the density on a bond between two like atoms of a non-metal or metalloid to those atoms.", "Electrons between the atoms, as in an electride, count as an atom's unless the density has a maximum there.", "The remaining notes are on the crystal's structure and ground state.", "r²SCAN puts the magnetic metals Cr, Fe and Co too low in energy beside many of their compounds, so one that has been made can seem unstable, most of all where that element is among its competing phases.", "r²SCAN can give a metal moments that are too large, or that the real one lacks, and can choose the wrong order."], "values": {"mean_charges_e": {"Nb": 1.13, "Fe": -0.21, "Ni": -0.27}, "mean_basin_volumes_Å3": {"Nb": 14.0, "Fe": 12.1, "Ni": 13.4}}, "structure": {"cell": {"a": 6.713}, "sites": [["Nb", "4a", 0, 0, 0], ["Fe", "16e", 0.6254, 0.6254, 0.6254], ["Ni", "4c", 0.25, 0.25, 0.25]], "relaxed_in": "r²SCAN", "starting_structure": "a calculated one from the Alexandria database"}, "ground_state": {"method": "r²SCAN", "program": "our DFT code", "energy_above_hull_meV_per_atom": 123, "magnetic_order": "ferrimagnetic"}, "run_times": {"this_property": ["Our DFT code, r²SCAN single point with Bader charges (6 atoms, 11×11×11 k-mesh, spin-polarised): 47 s on 4 vCPUs (AMD EPYC)."]}}